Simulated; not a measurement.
{"formula": "Pd2Pt3Al3", "space_group": "Immm", "property": "plasma frequency and Fermi velocity", "method": {"name": "r²SCAN", "program": "The DFT code and BoltzTraP2 26.3.1", "known_error": "In our tests on 28 metals, its plasma frequencies missed the measured ones by 13% in the median and were mostly too high, most of all in the magnets Fe and FeSn, at 1.7 and 2.6 times the measured."}, "notes": ["BoltzTraP2 interpolated the bands from 777 irreducible k-points. The sums over the Fermi surface are at 300 K, without spin–orbit coupling. The plasma frequency is Drude's, unscreened. All electrons are taken to have one mean free path λ, which isn't calculated. Correlations that make electrons heavier are left out."], "structure": {"cell": {"a": 3.338, "b": 4.189, "c": 16.593}, "sites": [["Pd", "4i", 0, 0, 0.2395], ["Pt", "2a", 0, 0, 0], ["Pt", "4j", 0.5, 0, 0.3835], ["Al", "2c", 0.5, 0.5, 0], ["Al", "4j", 0.5, 0, 0.1304]], "relaxed_in": "r²SCAN", "starting_structure": "a calculated one from the Alexandria database"}, "values": {"plasma_frequency_eV": 5.48, "rms_fermi_velocity_1e5_m_per_s": 7.07, "resistivity_times_mean_free_path_1e-16_ohm_m2": 12.9, "lowest_plasma_frequency_eV": 4.81, "highest_plasma_frequency_eV": 6.57, "resistivity_times_mean_free_path_along_best_axis_1e-16_ohm_m2": 9.9, "resistivity_times_mean_free_path_along_worst_axis_1e-16_ohm_m2": 16.8}, "ground_state": {"method": "r²SCAN", "program": "dft", "energy_above_hull_meV_per_atom": 80, "magnetic_order": "none"}, "notes_on_the_results": {"notes": ["The plasma frequency is 6.57 eV along a, 4.88 along c and 4.81 along b, with a root mean square of 5.48. On their own k-mesh, these sums have 0.33 states per eV and atom at the Fermi level.", "The resistivity times λ is 9.90 × 10⁻¹⁶ Ω m² along a, 13.7 along b and 16.8 along c, with a harmonic mean of 12.9."]}, "run_times": {"this_property": ["r²SCAN single point with band energies (8 atoms, 400 k-points, bands at 120 k-points): 21 s on 4 vCPUs (AMD EPYC).", "r²SCAN single point with band energies, 4 runs (8 atoms, 400 k-points): from 9 s (bands at 335 k-points) to 14 s (bands at 777 k-points) on 16 vCPUs (AMD EPYC), summing to 46 s.", "BoltzTraP2, band interpolation and Boltzmann transport, 3 runs (8 atoms, 6 bands): from 8 s (120 irreducible k-points) to 11 s (777 irreducible k-points) on 4 vCPUs (AMD EPYC), summing to 28 s.", "Together these used 16 vCPU-minutes."]}}